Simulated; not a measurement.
{"fragment": "AlHF", "formula": "AlHF", "face": "Ni₂Al₃(10-11)", "about": "Part of a network of reactions for the thermal atomic layer deposition of Ni2Al3 on itself. The slab was cut from the crystal at rev-vdW-DF2's lattice (a = 4.023, c = 4.895 Å), and is 8.5 Å thick, with its lowest 56% of atoms held and Al outermost. In rev-vdW-DF2 it had the lowest surface energy of 27 endings of 9 low-index faces that aren't polar, each in its smallest cell, at chemical potentials midway between those of the film's equilibria with its two neighbouring solids. In rev-vdW-DF2's tests of this slab with Cl, CO and an adatom, a finer k-mesh than the energies' moved an energy of adsorption by up to 0.01 eV (0.9%), a wider cell (where the site was the same) by 0.01 eV (0.9%), and more held layers by 0.04 eV (2.9%), where the percentages are of those energies' mean size.", "method": "Plane-wave PAW DFT. rev-vdW-DF2 made the structures and vibrations, from starts that learned potentials proposed, and r²SCAN+rVV10, optB88-vdW and RPBE are single points on those structures. optB88-vdW is close kin to rev-vdW-DF2, so their agreement shows little, and RPBE has no dispersion, so it binds large fragments too weakly. A star marks what is adsorbed. Each fragment is alone in its cell on a clean face, where a film that grows is crowded and rough. Energies are electronic, with no zero-point energy unless they say so. The slab is Al60Ni30, with its lowest 50 atoms held, in a cell of 1.21 nm² by 25 Å, with a dipole correction. Its k-mesh is 2×2 shifted for structures and 3×3 for energies, which are extrapolated from a Gaussian smearing of 0.2 eV. Each energy had a search for lower electronic states. rev-vdW-DF2's also tested for a magnet, and the other methods have spin only where it found one. Free molecules and solids were relaxed in rev-vdW-DF2 too, in cells and meshes of their own, and each method has one cutoff for them and the slab. Atoms count as bonded within 1.22 times the sum of their covalent radii plus 0.1 Å, and hollows of different stacking aren't told apart. Wavenumbers are with the slab held still, so by the reduced mass the stretch of a bond to one of its atoms is too low, by up to about half where that atom is much the lighter.", "search": "The learned potential PET-MAD relaxed 40 starts, which were made by docking it at random sites. It then tried 16 changes to the lowest. Another learned potential relaxed 96 more starts. DFT relaxed 5 of the proposed structures.", "known_errors": ["Against 9 binding energies of H, O and small molecules on Ru, Rh and Ir, derived from measurements, the mean absolute error was 0.33 eV (29% of the mean size) in rev-vdW-DF2, 0.49 (43%) in r²SCAN+rVV10, 0.33 (29%) in optB88-vdW and 0.29 (25%) in RPBE. In rev-vdW-DF2, all of them were too strong. RPBE's error is mostly that of NH₃ and two alkanes, which it binds too weakly or not at all. In rev-vdW-DF2, 7 differences between them of over 0.2 eV (0.61 on average) were 25% off, and 100% had the right sign. So rev-vdW-DF2 missed our pass mark (0.2 eV and 25%, with differences under 50% off and 85% right in sign). Trends between faces are barely tested. No measured case had a halogen, a precursor or a large ligand, or was on Mo or a compound.", "In all 26 whole reactions that were checked against tabulated enthalpies (of metal halides, carbonyls and RuO₄), all four methods put the way from the gaseous precursor to the film too far uphill, by a mean 1.6 to 1.9 eV a molecule (47% to 57% of the mean size). Their spread doesn't show this error, and how it's shared among the steps is unknown.", "A random 75 early fragments were searched again, about three times as hard and from another seed. In rev-vdW-DF2 that found a state over 0.1 eV lower (3% of a mean formation energy) in 6 of them, by at most 0.8 eV. The larger ones among them had had about 50 to 65 starts on PET-MAD, where later ones have 112."], "first_starts_that_became_something_else_on_PET-MAD": {"AlF* + H*": 4}, "formation_energy_eV": {"reaction": "Al(solid) + HF(g) → AlHF*", "rev-vdW-DF2": -2.2, "r²SCAN+rVV10": -2.27, "optB88-vdW": -2.4, "RPBE": -2.0, "range": "0.40 eV, 18% of their mean size (0.20 eV without RPBE)", "signs": "agree"}, "in_rev-vdW-DF2": {"bonded": "Al to 4 Al; H to 1 Al", "bonds_to_the_slab_Å": {"Al1–Al(s)": [2.68, 2.75, 2.75, 2.92], "H3–Al(s)": [1.73]}, "own_bonds_Å": {"Al1–F2": 1.68, "Al1–H3": 1.76}, "bader_charge_e": -0.6, "bader_charges_e": {"Al1": 1.11, "F2": -0.89, "H3": -0.82}, "work_function_eV": {"clean": 3.87, "with_it": 4.65}, "largest_move_of_a_slab_atom_Å": 0.28, "wavenumbers_cm-1": "66 81 128 154 211 435 775 1074 1434", "poses_and_their_eV_above_it_on_the_structures_mesh": [["Al to 4 Al; H to 1 Al", 0.0], ["Al to 4 Al; H to 1 Al", 0.09], ["Al to 4 Al; F to 1 Al", 0.11], ["Al to 4 Al; F to 1 Al; H to 1 Al", 0.16], ["Al to 4 Al; H to 1 Al", 0.22]], "structure_Å": "Al1 0.00 0.00 2.02; F2 0.09 0.16 3.68; H3 -0.88 -1.50 1.78; Al(s) 0.91 1.51 0.00; Al(s) -1.14 -1.92 0.12; Al(s) 1.69 -1.06 0.12; Al(s) -1.73 0.99 0.12"}, "run_times": ["a search for a fragment's poses with the learned potential PET-MAD (93 atoms): 114 s on 16 vCPUs (Intel Xeon).", "relaxations with a learned potential, and not DFT (93 atoms): 14 s on one shared H100.", "rev-vdW-DF2 relaxation of a slab, 6 runs (90 to 93 atoms): 31 to 116 s each on 16 vCPUs (AMD EPYC, Intel Xeon).", "rev-vdW-DF2 single point on a slab, with a search for lower electronic states, 3 runs (90 to 93 atoms): 43 to 815 s each on 16 vCPUs (Intel Xeon).", "r²SCAN+rVV10 single point on a slab, with a search for lower electronic states, 2 runs (90 to 93 atoms): 123 to 135 s each on 16 vCPUs (AMD EPYC).", "optB88-vdW single point on a slab, with a search for lower electronic states, 2 runs (90 to 93 atoms): 32 to 42 s each on 16 vCPUs (AMD EPYC).", "RPBE single point on a slab, with a search for lower electronic states, 2 runs (90 to 93 atoms): 41 to 42 s each on 16 vCPUs (AMD EPYC, Intel Xeon).", "rev-vdW-DF2 force constants of an adsorbate by finite differences in the DFT code (93 atoms): 270 s on 16 vCPUs (AMD EPYC)."]}